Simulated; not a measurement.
{"series": "Exchange of hydroxide, oxide or water for H₂O₂, to give Ge(IV) with n × peroxide, at a net charge of −1", "what_changes": "the number of ligands, n", "about": "These values are gathered from the members' own records, and the series may have further members that aren't given here. A pair of members is compared in the methods that have both. The methods disagree on it if two put it in opposite orders, each by more than any stated margin, and it's otherwise too close to tell if one is within that margin. Signs are counted likewise. A percentage is null where the mean size is within the margin. Agreement between methods doesn't show that they're right.", "quantities": [{"quantity": "log₁₀ K of exchange, with 12 outer waters", "methods_and_checks": ["Single points in def2-TZVPD and SMD water, with any CCSD(T) in a local approximation (DLPNO) and near its basis limit, on B3LYP-D4's structures and vibrations of the lowest forms that a learned potential proposed, at 25 °C. Any CCSD(T) has ωB97M-V's outer waters. All methods share their arrangements, which scatter by about 6 kJ/mol a solute, so small differences between members may be chance. We found too few measured constants of this sort to check it. As a rough guide, this is the check of our binding constants. Against 553 binding constants that were measured, or follow from measured constants, ωB97M-V's values with 12 outer waters were 2.5 powers of ten off on average (50% of their mean size), with a mean error of +1.8."], "members": [{"member": "n = 1", "note": "[Ge(OH)₅]⁻ + H₂O₂ ⇌ [Ge(HO₂)(OH)₄]⁻ + H₂O.", "ωB97M-V": 1.8, "PBE0-D3(BJ)": 2.2, "r²SCAN-D4": 2.3, "CCSD(T)": 2.1}, {"member": "n = 2", "note": "[Ge(HO₂)(OH)₄]⁻ + H₂O₂ ⇌ [Ge(HO₂)₂(OH)₃]⁻ + H₂O.", "ωB97M-V": 1.2, "PBE0-D3(BJ)": 0.8, "r²SCAN-D4": 0.2, "CCSD(T)": 1.5}], "agreement": {"margin": 0.5, "all methods": {"on_each_member's_sign": {"agree": 1, "disagree": 0, "too_close_to_tell": 1}, "on_each_pair's_order": {"agree": 1, "disagree": 0}}, "PBE0-D3(BJ) against ωB97M-V": {"on_each_member's_sign": {"agree": 2, "disagree": 0}, "on_each_pair's_order": {"agree": 1, "disagree": 0}, "mean_difference": 0.0, "mean_absolute_difference_as_percent_of_the_mean_size": 26.7, "mean_absolute_difference_in_changes_between_members_as_percent_of_their_mean_size": 133.3}, "r²SCAN-D4 against ωB97M-V": {"on_each_member's_sign": {"agree": 1, "disagree": 0, "too_close_to_tell": 1}, "on_each_pair's_order": {"agree": 1, "disagree": 0}, "mean_difference": -0.25, "mean_absolute_difference_as_percent_of_the_mean_size": 50.0, "mean_absolute_difference_in_changes_between_members_as_percent_of_their_mean_size": 250.0}, "CCSD(T) against ωB97M-V": {"on_each_member's_sign": {"agree": 2, "disagree": 0}, "on_each_pair's_order": {"agree": 1, "disagree": 0}, "mean_difference": 0.3, "mean_absolute_difference_as_percent_of_the_mean_size": 20.0, "mean_absolute_difference_in_changes_between_members_as_percent_of_their_mean_size": 0.0}}}, {"quantity": "log₁₀ K of exchange, with no outer waters", "methods_and_checks": ["Single points in def2-TZVPD and SMD water, with any CCSD(T) in a local approximation (DLPNO) and near its basis limit, on B3LYP-D4's structures and vibrations of the lowest forms that a learned potential proposed, at 25 °C. Each species' form was chosen by ωB97M-V, allowing for outer waters, and so needn't be its lowest without them, or in another method. We found too few measured constants of this sort to check it. As a rough guide, this is the check of our binding constants. Against 553 binding constants that were measured, or follow from measured constants, ωB97M-V's values with no outer waters were 9.3 powers of ten off on average (185% of their mean size), with a mean error of +9.3."], "members": [{"member": "n = 1", "note": "[Ge(OH)₅]⁻ + H₂O₂ ⇌ [Ge(HO₂)(OH)₄]⁻ + H₂O.", "ωB97M-V": 1.8, "PBE0-D3(BJ)": 1.6, "r²SCAN-D4": 2.4, "LC-ωPBE-D3(BJ)": 1.5, "CCSD(T)": 2.1}, {"member": "n = 2", "note": "[Ge(HO₂)(OH)₄]⁻ + H₂O₂ ⇌ [Ge(HO₂)₂(OH)₃]⁻ + H₂O.", "ωB97M-V": 0.1, "PBE0-D3(BJ)": -0.2, "r²SCAN-D4": 0.5, "LC-ωPBE-D3(BJ)": -0.2, "CCSD(T)": 0.4}], "agreement": {"margin": 0.5, "all methods": {"on_each_member's_sign": {"agree": 1, "disagree": 0, "too_close_to_tell": 1}, "on_each_pair's_order": {"agree": 1, "disagree": 0}}, "PBE0-D3(BJ) against ωB97M-V": {"on_each_member's_sign": {"agree": 1, "disagree": 0, "too_close_to_tell": 1}, "on_each_pair's_order": {"agree": 1, "disagree": 0}, "mean_difference": -0.25, "mean_absolute_difference_as_percent_of_the_mean_size": 26.3, "mean_absolute_difference_in_changes_between_members_as_percent_of_their_mean_size": 5.9}, "r²SCAN-D4 against ωB97M-V": {"on_each_member's_sign": {"agree": 1, "disagree": 0, "too_close_to_tell": 1}, "on_each_pair's_order": {"agree": 1, "disagree": 0}, "mean_difference": 0.5, "mean_absolute_difference_as_percent_of_the_mean_size": 52.6, "mean_absolute_difference_in_changes_between_members_as_percent_of_their_mean_size": 11.8}, "LC-ωPBE-D3(BJ) against ωB97M-V": {"on_each_member's_sign": {"agree": 1, "disagree": 0, "too_close_to_tell": 1}, "on_each_pair's_order": {"agree": 1, "disagree": 0}, "mean_difference": -0.3, "mean_absolute_difference_as_percent_of_the_mean_size": 31.6, "mean_absolute_difference_in_changes_between_members_as_percent_of_their_mean_size": 0.0}, "CCSD(T) against ωB97M-V": {"on_each_member's_sign": {"agree": 1, "disagree": 0, "too_close_to_tell": 1}, "on_each_pair's_order": {"agree": 1, "disagree": 0}, "mean_difference": 0.3, "mean_absolute_difference_as_percent_of_the_mean_size": 31.6, "mean_absolute_difference_in_changes_between_members_as_percent_of_their_mean_size": 0.0}}}, {"quantity": "the product's shortest bond from the centre to that ligand, in Å", "methods_and_checks": ["B3LYP-D4 in C-PCM water, with no outer waters. Each species' form was chosen by ωB97M-V, allowing for outer waters, and so needn't be its lowest without them, or in another method."], "members": [{"member": "n = 1", "note": "In [Ge(HO₂)(OH)₄]⁻.", "B3LYP-D4": 1.954}, {"member": "n = 2", "note": "In [Ge(HO₂)₂(OH)₃]⁻.", "B3LYP-D4": 1.912}]}]}